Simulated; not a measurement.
{"formula": "PdIrTe4", "space_group": "P2/m", "property": "Bader charges", "method": {"name": "r²SCAN+rVV10, with Bader's analysis of the density", "program": "our DFT code", "known_error": "In our tests on over 100 crystals, our DFT code's and VASP's mean charges of an element differed by 0.01 e in the median, and by about 0.3 e at most, in perchlorates, where our DFT code's match a calculation with all the electrons."}, "notes": ["A Bader charge is not an oxidation state: in a salt it's usually smaller, and in an alloy it also counts how the atoms share the space.", "Our own script averages the atoms' charges, and gives any maximum of the density on a bond between two like atoms of a non-metal or metalloid to those atoms.", "Electrons between the atoms, as in an electride, count as an atom's unless the density has a maximum there.", "The values leave out spin–orbit coupling."], "caution": "The crystal's structure or ground state is in some doubt; see the notes after the results.", "values": {"mean_charges_e": {"Pd": -0.18, "Ir": -0.39, "Te": 0.14}, "mean_basin_volumes_Å3": {"Pd": 18.5, "Ir": 20.2, "Te": 27.2}}, "structure": {"cell": {"a": 5.288, "b": 4.011, "c": 8.646, "beta": 126.52}, "sites": [["Pd", "1a", 0, 0, 0], ["Ir", "1h", 0.5, 0.5, 0.5], ["Te", "2m", 0.0891, 0, 0.3502], ["Te", "2n", 0.4162, 0.5, 0.1667]], "relaxed_in": "r²SCAN+rVV10", "starting_structure": "a calculated one from the Alexandria database"}, "ground_state": {"method": "r²SCAN+rVV10", "program": "our DFT code", "energy_above_hull_meV_per_atom": 1, "magnetic_order": "none"}, "notes_on_the_results": {"notes": ["The remaining notes are on the crystal's structure and ground state.", "The crystal's relaxation moved far from the starting structure."]}, "run_times": {"this_property": ["Our DFT code, r²SCAN+rVV10 single point with Bader charges (6 atoms, 600 k-points): 8 s on 16 vCPUs (AMD EPYC)."]}}